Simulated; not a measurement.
{"subject": "Diffusion of N along the coincidence interface of Al(111) with Ti-terminated TiN(111)", "series": ["Solutes and the host's own atoms diffusing along the coincidence interface of Al(111) with Ti-terminated TiN(111), in which the moving element changes", "Diffusion of N along interfaces of Al (fcc), in which the liner or cap changes"], "method": "Plane-wave PAW r²SCAN, at a cutoff of 510 eV, with no spin–orbit coupling, zero-point energy, tunnelling or entropy. The periodic cell has 161 sites and one defect, 10.2 Å from its images. Its size is fixed, as are the atoms at its second interface, 13.9 Å away through the Al and 9.6 Å on the other side. The perfect crystal's cell has 108 sites, and meshes that are about as dense. A learned potential proposed the defect's forms and the hops between them, some of several atoms at once, from 4.5 Å into the Al, where heights are negative, to 1.0 Å beyond the interface. The guest wasn't tried on the sites of the TiN or inside that, where it may lie lower. An optimiser of ours then relaxed on r²SCAN's forces the forms that might be lowest, and the forms and saddles of the lowest routes, aiming at 0.03 eV/Å, on 4 k-points and with a Gaussian smearing of 0.25 eV. Those runs had no spin. Hops in which atoms pass from site to site in a ring round the cell were left out. Each relaxed hop was traced from end to end, in steps that move no atom by more than about 1 Å, so a short one may have no points but its ends and its top. No frequencies were calculated. Each energy is a single point on 28 k-points, with a search for lower electronic states, extrapolated from a smearing of 0.15 eV. There the program solves a few k-points and interpolates to the rest, and the search's trials take a coarser mesh. The other methods are such single points on r²SCAN's deciding structures, on 28 k-points, scaled to their own volume of Al: PBEsol (480 eV, lengths × 1.0048) and RPBE (480 eV, lengths × 1.0177). Lengths, charges and moments are r²SCAN's. A route is a chain of hops that carries N on without end, at least partly along the named direction, and its migration barrier is its highest point over that defect's lowest form. Each activation energy counts from the lowest state in its own cell, so where the interface binds the mover it can have a higher one than the crystal and still carry more. An activation energy adds the cost of forming that defect from the lowest state of N in the same cell, with the host's atoms taken from or given to the perfect crystal. N was made to travel only as an interstitial.", "known_errors": "In random cases without a gap, a second search, twice as hard and on another potential, changed the easiest direction's value by 0.03 eV on average (2% of the mean value), and by over 0.1 eV in 4 of 32, and the other direction's by 0.02 eV on average (1% of the mean value), and by over 0.1 eV in 3 of 32. In tests, mostly of metals' grain boundaries, a new search in a cell of about twice the area changed the easiest direction's value by 0.15 eV on average (8% of the mean value), and by over 0.1 eV in 7 of 12, and the other direction's by 0.13 eV on average (6% of the mean value), and by over 0.1 eV in 3 of 11. One ordered boundary or interface at 0 K isn't a real one, which is more disordered and has many routes.", "lab_check": "This sort missed its lab check, of activation energies along wires' interfaces. Differences between liners or caps were off by 0.39 eV, or 128% of their measured size. Real liners and caps are often amorphous, and ours are crystals.", "clean_interface": {"method": "r²SCAN", "surface_cells_of_wire_and_partner": [13, 12], "angle_between_their_shortest_lattice_vectors_deg": 16.1, "wire_strain_percent": 0, "partner_principal_strains_percent": [-1.7, -1.7], "wire_thickness_A": 13.9, "partner_thickness_A": 9.6, "wire_atoms_in_a_full_layer": 13, "wire_atoms_added_at_the_interface": -1, "wires_outer_layers": [{"atoms": 12, "spacing_from_the_partners_first_layer_A": 2.22}], "pairs_across_the_interface": {"Al-N": {"shortest_A": 3.73}, "Al-Ti": {"shortest_A": 2.75, "within_3.37_A": {"pairs_per_nm2": 40.1, "mean_A": 2.79}}}, "work_of_parting_one_layer_within_the_wire_J_m2": 1.79, "found_by": "learned potentials' searches over translations and the number of the wire's atoms, with the lowest forms relaxed in r²SCAN. The orientation and termination were chosen, and the interface was kept sharp."}, "in_the_perfect_crystal": [{"defect": "N on a site", "searched": {"PET-MAD": {"starts": 5, "forms": 2}, "r²SCAN": {"forms": 2}}, "forms": [{"form": "A", "N": {"neighbours_A": {"Al": [1.84, 1.84, 1.93, 2.05]}, "next_atom_beyond_those_A": 2.72, "Voronoi_volume_A3": 10.4, "from_the_nearest_Al_site_A": 1.56}, "over_the_lowest_form_eV": {"r²SCAN": 0.0}}, {"form": "B", "N": {"neighbours_A": {"Al": [1.81, 1.81, 1.81]}, "next_atom_beyond_those_A": 3.3, "Voronoi_volume_A3": 14.0, "from_the_nearest_Al_site_A": 1.68}, "over_the_lowest_form_eV": {"r²SCAN": 0.06}}]}, {"defect": "N as an interstitial", "searched": {"PET-MAD": {"starts": 27, "forms": 3, "paths": 33}, "r²SCAN": {"forms": 2, "paths": 7, "further_tops_looked_at": 5}}, "forms": [{"form": "A", "N": {"neighbours_A": {"Al": [1.85, 1.85, 1.85, 1.85]}, "next_atom_beyond_those_A": 3.35, "Voronoi_volume_A3": 10.0}, "over_the_lowest_form_eV": {"r²SCAN": 0.0}}], "lowest_form_over_the_lowest_state_of_N_here_eV": {"r²SCAN": 0.0, "PBEsol": 0.0, "RPBE": 0.0}, "main_hops": [{"hop": 1, "between_forms": ["A", "A"], "atoms_that_move_A": [["N", 2.82]], "N_at_the_top": {"neighbours_A": {"Al": [1.83, 1.83, 1.91, 2.2]}, "next_atom_beyond_those_A": 2.67, "Voronoi_volume_A3": 9.7}, "top_over_its_two_ends_eV": {"r²SCAN": [1.06, 1.06]}, "top_over_the_lowest_form_eV": {"r²SCAN": 1.06}}], "lowest_route_in_any_direction": {"hops_in_a_repeat": 1, "repeat_A": 2.83, "highest_hop": 1, "migration_barrier_eV": {"r²SCAN": 1.06, "PBEsol": 0.9, "RPBE": 0.91}}}], "at_the_interface": [{"defect": "N on a site", "searched": {"PET-MAD": {"starts": 25, "forms": 8}, "r²SCAN": {"forms": 1}}, "forms": [{"form": "A", "N": {"height_A": -2.93, "neighbours_A": {"Al": [1.87, 1.88, 1.88, 1.89]}, "next_atom_beyond_those_A": 3.13, "Voronoi_volume_A3": 10.5, "from_the_nearest_Al_site_A": 1.21}, "host_atoms_well_off_their_sites": 8, "over_the_lowest_form_eV": {"r²SCAN": 0.0}}], "lowest_form_over_the_lowest_state_of_N_here_eV": {"r²SCAN": 0.4, "PBEsol": 0.41, "RPBE": 0.38}}, {"defect": "N as an interstitial", "searched": {"PET-MAD": {"starts": 127, "forms": 54, "paths": 1209}, "r²SCAN": {"forms": 19, "paths": 18, "further_tops_looked_at": 48}}, "forms": [{"form": "A", "N": {"height_A": -2.84, "neighbours_A": {"Al": [1.84, 1.85, 1.86, 1.88]}, "next_atom_beyond_those_A": 3.29, "Voronoi_volume_A3": 10.2}, "over_the_lowest_form_eV": {"r²SCAN": 0.0}}, {"form": "B", "N": {"height_A": -2.95, "neighbours_A": {"Al": [1.84, 1.87, 1.88, 1.88]}, "next_atom_beyond_those_A": 3.08, "Voronoi_volume_A3": 10.1}, "over_the_lowest_form_eV": {"r²SCAN": 0.19}}, {"form": "C", "N": {"height_A": -2.91, "neighbours_A": {"Al": [1.84, 1.87, 1.88, 1.91]}, "next_atom_beyond_those_A": 3.09, "Voronoi_volume_A3": 10.2}, "over_the_lowest_form_eV": {"r²SCAN": 0.4}}, {"form": "D", "N": {"height_A": -2.82, "neighbours_A": {"Al": [1.85, 1.85, 1.86, 1.92]}, "next_atom_beyond_those_A": 3.1, "Voronoi_volume_A3": 10.1}, "over_the_lowest_form_eV": {"r²SCAN": 0.5}}], "lowest_form_over_the_lowest_state_of_N_here_eV": {"r²SCAN": 0.0, "PBEsol": 0.0, "RPBE": 0.0}, "main_hops": [{"hop": 1, "between_forms": ["C", "A"], "atoms_that_move_A": [["N", 2.27]], "N_at_the_top": {"height_A": -2.48, "neighbours_A": {"Al": [1.88, 1.89, 1.93, 2.0]}, "next_atom_beyond_those_A": 2.45, "Voronoi_volume_A3": 9.7}, "top_over_its_two_ends_eV": {"r²SCAN": [0.63, 1.02]}, "top_over_the_lowest_form_eV": {"r²SCAN": 1.02}}, {"hop": 2, "between_forms": ["A", "A"], "atoms_that_move_A": [["N", 2.92]], "N_at_the_top": {"height_A": -2.64, "neighbours_A": {"Al": [1.89, 1.95, 1.98, 1.99]}, "next_atom_beyond_those_A": 2.31, "Voronoi_volume_A3": 9.4}, "top_over_its_two_ends_eV": {"r²SCAN": [1.06, 1.06]}, "top_over_the_lowest_form_eV": {"r²SCAN": 1.06}}, {"hop": 3, "between_forms": ["D", "C"], "atoms_that_move_A": [["N", 2.17], ["Al", 0.89]], "N_at_the_top": {"height_A": -2.48, "neighbours_A": {"Al": [1.88, 1.91, 1.91, 2.08]}, "next_atom_beyond_those_A": 2.49, "Voronoi_volume_A3": 9.6}, "top_over_its_two_ends_eV": {"r²SCAN": [0.62, 0.72]}, "top_over_the_lowest_form_eV": {"r²SCAN": 1.12}}, {"hop": 4, "between_forms": ["D", "B"], "atoms_that_move_A": [["N", 2.29]], "N_at_the_top": {"height_A": -2.51, "neighbours_A": {"Al": [1.85, 1.87, 1.91]}, "next_atom_beyond_those_A": 2.16, "Voronoi_volume_A3": 10.0}, "top_over_its_two_ends_eV": {"r²SCAN": [0.68, 0.99]}, "top_over_the_lowest_form_eV": {"r²SCAN": 1.18}}], "lowest_route_along_[-101]": {"hops_in_a_repeat": 7, "repeat_A": {"[-101]": 9.89, "[1-21]": 2.45}, "highest_hop": 4, "migration_barrier_eV": {"r²SCAN": 1.18, "PBEsol": 1.05, "RPBE": 1.06}}, "lowest_route_along_[1-21]": {"hops_in_a_repeat": 7, "repeat_A": {"[-101]": 9.89, "[1-21]": 2.45}, "highest_hop": 4, "migration_barrier_eV": {"r²SCAN": 1.18, "PBEsol": 1.05, "RPBE": 1.06}}}], "result": {"in the perfect crystal": {"carried_in_r²SCAN_by": "N as an interstitial", "activation_energy_eV": {"r²SCAN": 1.06, "PBEsol": 0.9, "RPBE": 0.91}}, "along [-101]": {"carried_in_r²SCAN_by": "N as an interstitial", "activation_energy_eV": {"r²SCAN": 1.18, "PBEsol": 1.05, "RPBE": 1.06}}, "along [1-21]": {"carried_in_r²SCAN_by": "N as an interstitial", "activation_energy_eV": {"r²SCAN": 1.18, "PBEsol": 1.05, "RPBE": 1.06}}, "segregation_energy_eV_negative_if_bound": {"r²SCAN": -0.69, "PBEsol": -0.64, "RPBE": -0.61}, "easiest_top_over_the_lowest_state_in_the_perfect_crystal_eV": {"r²SCAN": 0.49, "PBEsol": 0.4, "RPBE": 0.45}, "easiest_direction_less_the_perfect_crystal_eV": {"r²SCAN": 0.12, "PBEsol": 0.14, "RPBE": 0.15}, "agreement": "The methods agree on the sign. In r²SCAN, PBEsol and RPBE the activation energy is higher along the interface. They span 0.03 eV, or 20% of the largest.", "with_the_segregation_energy_counted": {"about": "That difference plus the segregation energy is the change in the activation energy of the flux of N, while it's dilute and in equilibrium with the perfect crystal. A strongly bound one soon fills its sites, and then gains less.", "easiest_direction_less_the_perfect_crystal_eV": {"r²SCAN": -0.57, "PBEsol": -0.5, "RPBE": -0.46}, "agreement": "The methods agree on the sign. In r²SCAN, PBEsol and RPBE that flux has a lower activation energy along the interface. They span 0.11 eV, or 19% of the largest."}, "log10_rates": {"about": "The common logarithm of (kT/h) exp(−E/kT), per second, with that activation energy as E. The prefactor is assumed, and entropies and correlation are left out, so it may be off by a few powers of ten.", "at_100_C": {"easiest direction": {"r²SCAN": -3.0, "PBEsol": -1.3, "RPBE": -1.4, "spread": 1.7}, "perfect crystal": {"r²SCAN": -1.4, "PBEsol": 0.7, "RPBE": 0.6, "spread": 2.1}}, "at_400_C": {"easiest direction": {"r²SCAN": 4.3, "PBEsol": 5.3, "RPBE": 5.2, "spread": 1.0}, "perfect crystal": {"r²SCAN": 5.2, "PBEsol": 6.4, "RPBE": 6.3, "spread": 1.2}}}}, "structures": {"of": "N as an interstitial, at the interface, relaxed in r²SCAN", "cell_A": [[9.8873, 2.4465, 0.0], [-7.0623, 7.3394, 0.0], [0.0, 0.0, 23.5013]], "interface_at_z_A": 11.75, "symbols": "Al Al Al Al Al Al Al Al Al Al Al Al Al N N N N N N N N N N N N Ti Ti Ti Ti Ti Ti Ti Ti Ti Ti Ti Ti Al Al Al Al Al Al Al Al Al Al Al Al Al Al Al Al Al Al Al Al Al Al Al Al Al Al Al Al Al Al Al Al Al Al Al Al Al Al Al Al Al Al Al Al Al Al Al Al Al Al Al Al Al Al Al Al Al Al Al Al Al Al Al Al Ti Ti Ti Ti Ti Ti Ti Ti Ti Ti Ti Ti N N N N N N N N N N N N Ti Ti Ti Ti Ti Ti Ti Ti Ti Ti Ti Ti N N N N N N N N N N N N Ti Ti Ti Ti Ti Ti Ti Ti Ti Ti Ti Ti N", "lowest_form_A": [[5.38, 4.9, 22.44], [3.92, 7.62, 22.59], [9.14, 2.45, 22.59], [-1.91, 2.46, 22.46], [-3.24, 4.95, 22.46], [-4.95, 7.61, 22.44], [0.88, 2.62, 22.44], [-0.42, 4.86, 22.46], [-1.95, 7.2, 22.44], [3.79, 2.46, 22.42], [2.73, 5.01, 22.44], [1.13, 7.11, 22.59], [6.52, 2.1, 22.44], [-0.23, 4.52, 18.96], [-3.74, 8.15, 19.0], [2.59, 3.69, 19.0], [1.87, 6.55, 19.01], [-0.93, 7.37, 18.99], [5.45, 2.89, 19.0], [4.73, 5.71, 18.99], [8.29, 2.08, 19.01], [-2.31, 2.47, 18.96], [-3.04, 5.29, 18.96], [-5.85, 6.09, 19.01], [0.51, 1.65, 18.99], [-0.65, 2.91, 20.14], [-4.19, 6.48, 20.17], [2.17, 2.04, 20.16], [1.37, 4.91, 20.17], [-1.44, 5.74, 20.14], [4.96, 1.28, 20.16], [4.23, 4.07, 20.16], [0.68, 7.84, 20.14], [7.12, 3.33, 20.17], [-3.5, 3.64, 20.14], [3.51, 6.87, 20.14], [-6.95, 7.36, 20.14], [6.62, 4.11, 1.27], [5.22, 6.6, 1.3], [-6.1, 6.64, 1.34], [-0.45, 1.69, 1.28], [-1.84, 4.13, 1.28], [-3.28, 6.62, 1.27], [2.39, 1.72, 1.28], [1.02, 4.14, 1.26], [-0.43, 6.57, 1.28], [5.19, 1.68, 1.29], [3.83, 4.14, 1.28], [2.45, 6.58, 1.34], [0.94, 8.99, 1.35], [-4.64, 5.82, 3.58], [1.01, 0.93, 3.6], [-0.41, 3.36, 3.57], [-1.84, 5.81, 3.56], [-3.24, 8.27, 3.59], [2.41, 3.36, 3.59], [0.99, 5.79, 3.59], [-0.45, 8.25, 3.59], [5.22, 3.36, 3.59], [3.83, 5.8, 3.6], [2.41, 8.26, 3.6], [8.04, 3.37, 3.58], [6.64, 5.81, 3.56], [-3.24, 5.02, 5.9], [-4.64, 7.48, 5.91], [1.0, 2.58, 5.89], [-0.44, 5.02, 5.88], [-1.84, 7.46, 5.9], [3.85, 2.57, 5.92], [2.42, 5.04, 5.87], [0.98, 7.47, 5.85], [6.64, 2.58, 5.88], [5.25, 5.03, 5.9], [3.85, 7.48, 5.86], [9.47, 2.59, 5.86], [-1.83, 2.59, 5.88], [-1.83, 4.22, 8.27], [-3.21, 6.69, 8.24], [2.4, 1.75, 8.26], [0.94, 4.27, 8.16], [-0.37, 6.63, 8.18], [5.29, 1.71, 8.22], [3.97, 4.32, 8.2], [2.45, 6.74, 8.09], [1.0, 9.1, 8.09], [6.66, 4.21, 8.2], [5.26, 6.76, 8.23], [-6.08, 6.72, 8.14], [-0.48, 1.78, 8.18], [-0.32, 4.57, 10.65], [-3.72, 8.06, 10.66], [2.55, 3.66, 10.74], [1.8, 6.54, 10.66], [-0.94, 7.41, 10.66], [5.49, 2.96, 10.63], [4.72, 5.72, 10.67], [-5.86, 6.02, 10.68], [8.29, 2.07, 10.68], [-2.28, 2.49, 10.64], [-3.05, 5.28, 10.64], [0.53, 1.5, 10.66], [-4.22, 6.52, 12.88], [-0.68, 2.86, 12.86], [-1.4, 5.73, 12.88], [4.96, 1.25, 12.86], [2.14, 2.03, 12.86], [1.41, 4.91, 12.86], [0.72, 7.76, 12.88], [4.25, 4.09, 12.85], [3.54, 6.93, 12.88], [0.02, -0.0, 12.88], [7.08, 3.28, 12.87], [-3.52, 3.68, 12.87], [-2.58, 6.95, 14.03], [0.96, 3.27, 14.02], [0.25, 6.13, 14.03], [6.61, 1.65, 14.03], [3.78, 2.46, 14.03], [3.07, 5.3, 14.03], [2.37, 8.16, 14.04], [5.9, 4.5, 14.03], [-4.7, 4.9, 14.04], [1.67, 0.41, 14.04], [-1.16, 1.23, 14.03], [-1.86, 4.09, 14.02], [-3.05, 5.31, 15.25], [0.49, 1.64, 15.24], [-0.22, 4.5, 15.24], [-0.93, 7.36, 15.25], [3.31, 0.83, 15.25], [2.6, 3.68, 15.24], [1.9, 6.54, 15.25], [5.43, 2.87, 15.24], [4.72, 5.72, 15.24], [-5.87, 6.12, 15.25], [8.26, 2.05, 15.25], [-2.33, 2.46, 15.24], [-1.4, 5.73, 16.5], [2.14, 2.05, 16.51], [1.43, 4.91, 16.51], [0.72, 7.77, 16.51], [4.96, 1.24, 16.51], [4.25, 4.09, 16.51], [3.54, 6.94, 16.51], [7.08, 3.28, 16.51], [-3.52, 3.68, 16.5], [-4.22, 6.53, 16.51], [0.02, 0.01, 16.52], [-0.68, 2.87, 16.5], [-1.86, 4.09, 17.76], [-5.38, 7.75, 17.78], [0.97, 3.27, 17.77], [0.26, 6.14, 17.78], [-2.57, 6.95, 17.78], [3.79, 2.46, 17.78], [3.07, 5.31, 17.78], [6.62, 1.66, 17.78], [5.9, 4.5, 17.77], [-4.7, 4.9, 17.78], [2.38, 8.17, 17.79], [-1.15, 1.23, 17.78], [2.47, 3.51, 8.91]], "top_of_the_easiest_route_A": [[5.38, 4.9, 22.44], [3.92, 7.62, 22.59], [9.14, 2.45, 22.59], [-1.91, 2.46, 22.46], [-3.24, 4.95, 22.46], [-4.95, 7.61, 22.44], [0.88, 2.62, 22.44], [-0.42, 4.86, 22.46], [-1.95, 7.2, 22.44], [3.79, 2.46, 22.42], [2.73, 5.01, 22.44], [1.13, 7.11, 22.59], [6.52, 2.1, 22.44], [-0.23, 4.52, 18.96], [-3.74, 8.15, 19.0], [2.59, 3.69, 19.0], [1.87, 6.55, 19.01], [-0.93, 7.37, 18.99], [5.45, 2.89, 19.0], [4.73, 5.71, 18.99], [8.29, 2.08, 19.01], [-2.31, 2.47, 18.96], [-3.04, 5.29, 18.96], [-5.85, 6.09, 19.01], [0.51, 1.65, 18.99], [-0.65, 2.91, 20.14], [-4.19, 6.48, 20.17], [2.17, 2.04, 20.16], [1.37, 4.91, 20.17], [-1.44, 5.74, 20.14], [4.96, 1.28, 20.16], [4.23, 4.07, 20.16], [0.68, 7.84, 20.14], [7.12, 3.33, 20.17], [-3.5, 3.64, 20.14], [3.51, 6.87, 20.14], [-6.95, 7.36, 20.14], [6.66, 4.04, 1.27], [5.27, 6.54, 1.3], [-6.05, 6.57, 1.35], [-0.4, 1.62, 1.29], [-1.81, 4.07, 1.29], [-3.24, 6.54, 1.28], [2.43, 1.65, 1.29], [1.06, 4.07, 1.26], [-0.39, 6.49, 1.29], [5.24, 1.6, 1.29], [3.88, 4.06, 1.28], [2.5, 6.51, 1.34], [0.99, 8.91, 1.35], [-4.59, 5.7, 3.59], [1.06, 0.82, 3.61], [-0.35, 3.24, 3.57], [-1.77, 5.69, 3.57], [-3.18, 8.15, 3.6], [2.48, 3.24, 3.6], [1.08, 5.67, 3.56], [-0.36, 8.12, 3.6], [5.28, 3.24, 3.6], [3.9, 5.67, 3.61], [2.47, 8.13, 3.61], [8.11, 3.24, 3.58], [6.7, 5.68, 3.58], [-3.14, 4.87, 5.84], [-4.55, 7.34, 5.9], [1.08, 2.45, 5.92], [-0.3, 4.89, 5.83], [-1.75, 7.31, 5.9], [3.92, 2.43, 5.97], [2.52, 4.86, 5.93], [1.09, 7.29, 5.88], [6.72, 2.39, 5.9], [5.36, 4.85, 5.95], [3.93, 7.3, 5.89], [9.56, 2.43, 5.89], [-1.76, 2.41, 5.86], [-1.53, 4.02, 8.04], [-3.11, 6.49, 8.18], [2.44, 1.63, 8.25], [1.15, 4.04, 8.25], [-0.23, 6.45, 8.21], [5.31, 1.5, 8.28], [4.01, 4.03, 8.32], [2.63, 6.46, 8.18], [1.15, 8.82, 8.13], [6.77, 3.81, 8.23], [5.4, 6.46, 8.19], [-5.91, 6.48, 8.11], [-0.39, 1.56, 8.18], [-0.14, 4.57, 10.65], [-3.69, 8.1, 10.62], [2.54, 3.64, 10.64], [1.79, 6.62, 10.67], [-0.93, 7.39, 10.64], [5.44, 2.94, 10.63], [4.46, 5.69, 10.67], [-5.88, 6.1, 10.69], [8.27, 2.18, 10.66], [-2.4, 2.66, 10.55], [-3.02, 5.38, 10.76], [0.52, 1.62, 10.64], [-4.23, 6.56, 12.88], [-0.71, 2.89, 12.83], [-1.39, 5.74, 12.87], [4.95, 1.26, 12.86], [2.13, 2.06, 12.85], [1.43, 4.92, 12.88], [0.71, 7.79, 12.87], [4.23, 4.09, 12.87], [3.52, 6.96, 12.88], [0.01, 0.03, 12.87], [7.06, 3.3, 12.85], [-3.55, 3.69, 12.9], [-2.58, 6.96, 14.03], [0.95, 3.29, 14.02], [0.25, 6.15, 14.03], [6.6, 1.67, 14.03], [3.77, 2.47, 14.04], [3.07, 5.32, 14.04], [2.36, 8.19, 14.04], [5.88, 4.5, 14.02], [-4.71, 4.92, 14.03], [1.66, 0.43, 14.04], [-1.17, 1.26, 14.02], [-1.88, 4.11, 14.02], [-3.05, 5.33, 15.24], [0.48, 1.66, 15.23], [-0.23, 4.51, 15.24], [-0.93, 7.37, 15.25], [3.31, 0.84, 15.25], [2.6, 3.69, 15.25], [1.89, 6.55, 15.25], [5.43, 2.88, 15.24], [4.72, 5.73, 15.25], [-5.87, 6.14, 15.25], [8.25, 2.07, 15.24], [-2.34, 2.47, 15.24], [-1.4, 5.74, 16.5], [2.14, 2.06, 16.51], [1.42, 4.92, 16.51], [0.72, 7.78, 16.51], [4.96, 1.25, 16.51], [4.25, 4.1, 16.51], [3.54, 6.95, 16.52], [7.08, 3.29, 16.51], [-3.52, 3.69, 16.5], [-4.22, 6.54, 16.51], [0.02, 0.02, 16.51], [-0.69, 2.88, 16.5], [-1.86, 4.1, 17.76], [-5.39, 7.76, 17.78], [0.96, 3.28, 17.77], [0.25, 6.14, 17.78], [-2.57, 6.95, 17.77], [3.79, 2.46, 17.78], [3.07, 5.32, 17.78], [6.62, 1.66, 17.78], [5.9, 4.5, 17.78], [-4.7, 4.9, 17.78], [2.37, 8.18, 17.78], [-1.15, 1.24, 17.78], [-2.92, 4.3, 9.24]]}, "run_times": ["search for forms and paths on the learned potential PET-MAD, 31 runs (108 to 162 atoms): 2 to 3,195 s each on 8 vCPUs (AMD EPYC, AMD EPYC 9755, Intel Xeon).", "search for forms and paths on the learned potential PET-MAD (162 atoms): 8,418 s on 16 vCPUs (AMD EPYC).", "force constants on the learned potential PET-MAD, from which DFT's optimiser starts, 16 runs (161 to 162 atoms): 63 to 342 s each on 8 vCPUs (AMD EPYC, AMD EPYC 9755, Intel Xeon).", "r²SCAN relaxations of forms, paths and saddles in the DFT code, 20 runs (161 to 162 atoms): 11 to 150 s each on one H100.", "r²SCAN single point, with a search for lower electronic states, in the DFT code, 13 runs (108 to 162 atoms): 15 to 51 s each on one H100.", "PBEsol stresses of the perfect crystal, for its lattice, in the DFT code (1 atoms): 4 s on 16 vCPUs (AMD EPYC).", "PBEsol single point, with a search for lower electronic states, in the DFT code, 6 runs (108 to 162 atoms): 13 to 22 s each on one H100.", "RPBE stresses of the perfect crystal, for its lattice, in the DFT code (1 atoms): 4 s on 16 vCPUs (AMD EPYC).", "RPBE single point, with a search for lower electronic states, in the DFT code, 6 runs (108 to 162 atoms): 13 to 23 s each on one H100.", "r²SCAN single point, with a search for lower electronic states, in the DFT code (161 atoms): 33 s on one H200.", "PBEsol single point, with a search for lower electronic states, in the DFT code (161 atoms): 21 s on one H200.", "RPBE single point, with a search for lower electronic states, in the DFT code (161 atoms): 19 s on one H200.", "r²SCAN relaxations of forms, paths and saddles in the DFT code, 15 runs (108 to 109 atoms): 35 to 2,022 s each on 8 vCPUs (AMD EPYC 9755).", "r²SCAN single point, with a search for lower electronic states, in the DFT code (108 atoms): 138 s on 8 vCPUs (AMD EPYC).", "PBEsol single point, with a search for lower electronic states, in the DFT code (108 atoms): 62 s on 8 vCPUs (AMD EPYC).", "RPBE single point, with a search for lower electronic states, in the DFT code (108 atoms): 65 s on 8 vCPUs (AMD EPYC)."]}